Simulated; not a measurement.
{"formula": "Sc11Zn4Al9", "space_group": "Cmmm", "property": "electric field gradients and quadrupole couplings", "method": {"name": "r²SCAN", "program": "dft", "known_error": "In our tests on 74 crystals, none a known magnet or with a U, 83 quadrupole couplings lay typically 10% from the measured ones, but small ones can be far off, and in four salts with nearly degenerate d orbitals Fe's Mössbauer splittings were mostly 1.6 to 3 times too large."}, "notes": ["The gradients are for atoms at rest. Vzz is the tensor's principal value of largest size. A coupling is the size of eQVzz/h, for the isotope's tabulated quadrupole moment Q (Stone, IAEA, INDC(NDS)-0833, 2021). A site's number counts its element's sites in the structure's order.", "The gradients are those of the magnetic state, whose order, uneven filling of the orbitals or slight distortion can give a site a gradient or an asymmetry that the structure's symmetry forbids. Where it makes a site's atoms differ, the largest is given. An NQR line leaves out the hyperfine field of that order, which would split it."], "caution": "Some of these results are doubtful; see the notes after them.", "values": {"sites": {"Sc1": {"Vzz_1e21_V_per_m2": -1.82, "asymmetry": 0.19, "isotope": "45Sc", "quadrupole_coupling_size_MHz": 9.68, "highest_NQR_line_MHz": 2.07}, "Sc2": {"Vzz_1e21_V_per_m2": 3.34, "asymmetry": 0.17, "isotope": "45Sc", "quadrupole_coupling_size_MHz": 17.8, "highest_NQR_line_MHz": 3.8}, "Sc3": {"Vzz_1e21_V_per_m2": -0.19, "asymmetry": 0.97, "isotope": "45Sc", "quadrupole_coupling_size_MHz": 0.993, "highest_NQR_line_MHz": 0.191}, "Sc4": {"Vzz_1e21_V_per_m2": 3.09, "asymmetry": 0.02, "isotope": "45Sc", "quadrupole_coupling_size_MHz": 16.4, "highest_NQR_line_MHz": 3.52}, "Sc5": {"Vzz_1e21_V_per_m2": 1.96, "asymmetry": 0.03, "isotope": "45Sc", "quadrupole_coupling_size_MHz": 10.4, "highest_NQR_line_MHz": 2.24}, "Zn": {"Vzz_1e21_V_per_m2": 1.39, "asymmetry": 0.26, "isotope": "67Zn", "quadrupole_coupling_size_MHz": 4.1, "highest_NQR_line_MHz": 1.21}, "Al1": {"Vzz_1e21_V_per_m2": 0.18, "asymmetry": 0.98, "isotope": "27Al", "quadrupole_coupling_size_MHz": 0.649, "highest_NQR_line_MHz": 0.172}, "Al2": {"Vzz_1e21_V_per_m2": 1.43, "asymmetry": 0.46, "Vzz_axis": "along c", "isotope": "27Al", "quadrupole_coupling_size_MHz": 5.08, "highest_NQR_line_MHz": 1.47}, "Al3": {"Vzz_1e21_V_per_m2": 1.04, "asymmetry": 0.99, "isotope": "27Al", "quadrupole_coupling_size_MHz": 3.67, "highest_NQR_line_MHz": 0.972}}}, "structure": {"cell": {"a": 13.462, "b": 20.356, "c": 3.291}, "sites": [["Sc", "2a", 0, 0, 0], ["Sc", "4g", 0.304, 0, 0], ["Sc", "4i", 0, 0.1609, 0], ["Sc", "4i", 0, 0.3712, 0], ["Sc", "8p", 0.2289, 0.178, 0], ["Zn", "8q", 0.1564, 0.3975, 0.5], ["Al", "2c", 0.5, 0, 0.5], ["Al", "8q", 0.1028, 0.2679, 0.5], ["Al", "8q", 0.1451, 0.0714, 0.5]], "relaxed_in": "r²SCAN", "starting_structure": "a calculated one from the Alexandria database"}, "ground_state": {"method": "r²SCAN", "program": "dft", "energy_above_hull_meV_per_atom": 21, "magnetic_order": "ferromagnetic", "kind_of_order_is_decided_in_this_method": false}, "notes_on_the_results": {"notes": ["By Löwdin's projections, Al1's p orbital along the axis of Vzz holds 0.83 electrons, and the two across it 0.99 each on average; Al2's p orbital along the axis of Vzz holds 0.81 electrons, and the two across it 0.94 each on average; Al3's p orbital along the axis of Vzz holds 0.81 electrons, and the two across it 0.93 each on average. These counts move charge from anions to cations, so they compare only between sites with like neighbours, and to about 0.03 electron. In our tests an imbalance of under 0.2 electron followed the gradient poorly.", "At Sc1, Sc2, Sc3, Sc4, Sc5 and Zn, a coarser mesh of k-points may change the gradient by up to a quarter, or by 0.04 × 10²¹ V/m² where it is small.", "Where the asymmetry is near 1, Vzz's sign and axis say little.", "The remaining notes are on the crystal's structure and ground state.", "The magnetic order is undecided, since the lowest states are too close to rank with confidence. DFT often gives a metal weak moments that the real one lacks, so this one's may not be real."]}, "run_times": {"this_property": ["r²SCAN single point with electric field gradients, 2 runs (24 atoms, spin-polarised): 63 s (192 k-points) and 2.5 min (480 k-points) on 16 vCPUs (AMD EPYC).", "r²SCAN single point (24 atoms, 192 k-points, spin-polarised): 2.5 min on 16 vCPUs (AMD EPYC).", "Together these used 96 vCPU-minutes."]}}